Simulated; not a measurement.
{"formula": "NiAl2", "space_group": "I4/mcm", "property": "plasma frequency and Fermi velocity", "method": {"name": "r²SCAN", "program": "The DFT code and BoltzTraP2 26.3.1", "known_error": "In our tests on 28 metals, its plasma frequencies missed the measured ones by 13% in the median and were mostly too high, most of all in the magnets Fe and FeSn, at 1.7 and 2.6 times the measured."}, "notes": ["BoltzTraP2 interpolated the bands from 244 irreducible k-points. The sums over the Fermi surface are at 300 K, without spin–orbit coupling. The plasma frequency is Drude's, unscreened. All electrons are taken to have one mean free path λ, which isn't calculated. Correlations that make electrons heavier are left out."], "caution": "The crystal's structure or ground state is in some doubt; see the notes after the results.", "values": {"plasma_frequency_eV": 6.73, "rms_fermi_velocity_1e5_m_per_s": 8.22, "resistivity_times_mean_free_path_1e-16_ohm_m2": 9.69, "lowest_plasma_frequency_eV": 5.19, "highest_plasma_frequency_eV": 7.37, "resistivity_times_mean_free_path_along_best_axis_1e-16_ohm_m2": 8.17, "resistivity_times_mean_free_path_along_worst_axis_1e-16_ohm_m2": 15.4}, "structure": {"cell": {"a": 5.802, "c": 4.843}, "sites": [["Ni", "4a", 0, 0, 0.25], ["Al", "8h", 0.1711, 0.6711, 0]], "relaxed_in": "r²SCAN", "starting_structure": "a calculated one from the Alexandria database"}, "ground_state": {"method": "r²SCAN", "program": "dft", "energy_above_hull_meV_per_atom": 70, "magnetic_order": "none"}, "notes_on_the_results": {"notes": ["The plasma frequency is 7.37 eV in the ab plane and 5.19 along c, with a root mean square of 6.73. On their own k-mesh, these sums have 0.35 states per eV and atom at the Fermi level.", "The resistivity times λ is 8.17 × 10⁻¹⁶ Ω m² in the ab plane and 15.4 along c, with a harmonic mean of 9.69.", "The remaining notes are on the crystal's structure and ground state.", "The crystal's relaxation began in space group C2/c with 6 atoms in the primitive cell, and ended within 0.03 Å of the higher symmetry of space group I4/mcm.", "Another structure of this formula, one from Alexandria in space group I4/mmm, lies 10 meV per atom below the crystal."]}, "run_times": {"this_property": ["r²SCAN single point with band energies, 3 runs (6 atoms, 8×8×8 k-mesh): from 7 s (bands at 94 k-points) to 12 s (bands at 320 k-points) on 4 vCPUs (Intel Xeon), summing to 28 s.", "BoltzTraP2, band interpolation and Boltzmann transport, 2 runs (6 atoms, 4 bands): 8 s (94 irreducible k-points) and 8 s (244 irreducible k-points) on 4 vCPUs (AMD EPYC).", "Together these used 2.9 vCPU-minutes."]}}